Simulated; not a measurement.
{"material": "amorphous La₅₇Si₃₁Al₆Y₆ oxynitride with 29% N", "family": "amorphous high-κ oxides", "design": {"base": "La", "second": "Y", "second_percent": 6, "third": "Si", "third_percent": 31, "fourth": "Al", "fourth_percent": 6, "nitrogen": 29}, "nominal_atomic_percent": {"Al": 2.45, "La": 23.31, "N": 17.14, "O": 41.97, "Si": 12.68, "Y": 2.45}, "method": "The learned potential PET-MAD-S 1.6 cooled 6 melts of about 99 atoms (starting temperature 3800 to 4200 K) at 83 to 93 K/ps, with its pressure corrected to DFT's, to 45% of their starting temperature, and then to 300 K in a few ps. r²SCAN+rVV10 then relaxed each glass's atoms and volume at 0 K. Springs kept the hot anions from pairing. So fast a quench leaves more disorder than a real glass has, and the composition may really crystallise or unmix. VASP then calculated the cells in r²SCAN+rVV10 at one k-point, without spin. A cell counts as relaxed if no force is over 0.15 eV/Å. A learned potential proposes how the ions follow a strain or a field, and directions in which it slides are pinned. That can leave one cell's modulus a fifth too high. The moduli are Voigt's averages, an upper bound. Neighbours are counted within 1.32 times the cation's usual distance to its three nearest anions, and their means are over the cations. The mean bond length averages each kind of bond's median. The formation energy is from the elements' crystals and molecules, whose runs had their own cutoff and k-meshes, with no correction. The electrons' responses are plain r²SCAN's. The spectrum is of independent electrons on a finer mesh, with the empty bands raised by HSE06's shift. Tauc's line is fitted where α is 30,000 to 200,000 per cm, and no gap is given where it ends well below the cells' lowest transitions. The index is at 633 nm, from ε∞ in a finite field, with that spectrum's dispersion.", "check_against_measurements": {"summary": "Against measurements on dense films and bulk glasses of oxides and oxynitrides, this method's mean error, and its root-mean-square error in a change, were: density 1% low and 5% (45 cases); Young's modulus 18% low and 21% (29 cases); index 1% high and 3% (34 cases); dielectric constant κ 3% low and 37% (76 cases); Tauc gap 13% low and 23% (31 cases, and 1 with no value). Over amorphous materials of all sorts, they were 1% high and 2% for 50 bond lengths, and 1% high and 13% for 53 coordination numbers. No formation energy or thermal conductivity was compared.", "properties": {"density": {"bar": "met", "least_change_taken_as_resolved": "12%"}, "Young's modulus": {"bar": "missed, with an error in a change of 21% (23% among films), against a bar of 11% and 64% for predicting no change", "least_change_taken_as_resolved": "26%"}, "refractive index": {"bar": "missed, with an error in a change of 4.1% among films, against a bar of 3.5% and 19% for predicting no change", "least_change_taken_as_resolved": "7%"}, "dielectric constant κ": {"bar": "missed, with an error in a change of 37% (45% among films), against a bar of 15% and 90% for predicting no change", "least_change_taken_as_resolved": "57%"}, "Tauc gap": {"bar": "missed, with an error in a change of 23%, against a bar of 9% and 39% for predicting no change", "least_change_taken_as_resolved": "26%"}, "mean bond length": {"bar": "missed, with an error in a change of 2.7% among films, against a bar of 2% and 22% for predicting no change", "least_change_taken_as_resolved": "4%"}, "mean coordination number": {"bar": "missed, with an error in a change of 13% (15% among films), against a bar of 10% and 69% for predicting no change", "least_change_taken_as_resolved": "17%"}}}, "known_limit": "In the comparison with measurements, five of nine films with much La or Zr had a calculated κ of 1.6 to 1.8 times the measured one, though two of LaLuO₃ had a third too little. So a rise in κ that comes from adding either may not be real.", "density_g_per_cm3": {"mean": 5.284, "standard_error": 0.019, "cells": 6}, "youngs_modulus_gpa": {"mean": 88.504, "standard_error": 3.577, "cells": 6}, "refractive_index": {"mean": 2.079, "standard_error": 0.007, "cells": 4}, "static_dielectric_constant": {"mean": 20.524, "standard_error": 0.455, "cells": 4}, "tauc_gap_ev": {"mean": 3.675, "standard_error": 0.047, "cells": 4}, "mean_coordination": {"mean": 5.663, "standard_error": 0.031, "cells": 6}, "mean_bond_length_angstrom": {"mean": 2.295, "standard_error": 0.006, "cells": 6}, "formation_energy_ev_per_atom": {"mean": -2.91, "standard_error": 0.007, "cells": 6}, "reuss_lower_bound_on_youngs_modulus_gpa": 73.635, "neighbours": {"Al": {"N": {"number": 1.467, "median_distance_angstrom": 1.87}, "O": {"number": 2.667, "median_distance_angstrom": 1.795}}, "La": {"N": {"number": 1.732, "median_distance_angstrom": 2.583}, "O": {"number": 4.964, "median_distance_angstrom": 2.503}}, "N": {"Al": {"number": 0.216, "median_distance_angstrom": 1.87}, "La": {"number": 2.343, "median_distance_angstrom": 2.583}, "Si": {"number": 1.373, "median_distance_angstrom": 1.712}, "Y": {"number": 0.216, "median_distance_angstrom": 2.393}}, "O": {"Al": {"number": 0.161, "median_distance_angstrom": 1.795}, "La": {"number": 2.751, "median_distance_angstrom": 2.503}, "Si": {"number": 0.643, "median_distance_angstrom": 1.663}, "Y": {"number": 0.273, "median_distance_angstrom": 2.273}}, "Si": {"N": {"number": 1.867, "median_distance_angstrom": 1.712}, "O": {"number": 2.133, "median_distance_angstrom": 1.663}}, "Y": {"N": {"number": 1.467, "median_distance_angstrom": 2.393}, "O": {"number": 4.533, "median_distance_angstrom": 2.273}}}, "spectrum": {"note": "Near and below the gap it includes the defect states that so fast a quench leaves.", "photon_energy_ev": [2.7, 3.2, 3.7, 4.2, 4.7, 5.2, 5.7, 6.2, 6.7], "epsilon_2": [0.0, 0.0, 0.045, 0.259, 0.752, 1.37, 2.046, 2.565, 3.252]}, "notes_on_the_results": {"remarks": ["HSE06's highest filled and lowest empty levels at Γ, which may be a defect's, lie 3.70, 3.44, 3.59, 3.61 eV apart in the cells. It puts the six levels on each side of the gap 0.91 eV further apart, on average, than r²SCAN does.", "Tauc's line is fitted to the cells' mean r²SCAN spectrum of independent electrons, raised by that much, where α is 30,000 to 200,000 cm⁻¹. α first reaches 10,000 cm⁻¹ at 3.95 eV and 100,000 cm⁻¹ at 4.90 eV.", "The cells' own indices are 2.065, 2.088, 2.071, 2.092, and those cells' mean density is 5.285 g/cm³."]}, "run_times": ["melt and quench on the learned potential PET-MAD-S 1.6 (with VASP's single points, to correct its pressure), 6 runs (98 to 100 atoms): 3,580 to 7,644 s each on 4 vCPUs (AMD EPYC, Intel Xeon).", "r²SCAN+rVV10 relaxation in VASP, 6 runs (98 to 100 atoms): 480 to 1,465 s each on 16 vCPUs (AMD EPYC).", "r²SCAN response to a field in VASP, 4 runs (98 to 100 atoms): 3,317 to 4,827 s each on 16 vCPUs (AMD EPYC).", "r²SCAN+rVV10 force constants in VASP, 4 runs (98 to 100 atoms): 808 to 1,313 s each on 16 vCPUs (AMD EPYC, Intel Xeon).", "r²SCAN+rVV10 elastic constants in VASP, 6 runs (98 to 100 atoms): 1,027 to 2,717 s each on 16 vCPUs (AMD EPYC, Intel Xeon).", "HSE06 levels in VASP, 4 runs (98 to 100 atoms): 393 to 558 s each on 16 vCPUs (AMD EPYC, Intel Xeon).", "r²SCAN optical spectrum in VASP, 4 runs (98 to 100 atoms): 859 to 2,112 s each on 16 vCPUs (AMD EPYC, Intel Xeon)."]}